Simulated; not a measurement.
{"formula": "La2Fe2O3S2", "space_group": "I4/mmm", "property": "vacancy", "of": {"defect": "La vacancy", "charge": 0}, "method": {"name": "r²SCAN supercell, relaxed in a fixed cell", "program": "dft", "known_error": "In 25 pure metals the vacancy's energy was 0.3 eV from the measured one on average and up to 1.1 eV off, and five vacancies other than O's in compounds with a gap were 0.2 to 1.1 eV too low; no alloy or metallic compound was checked, and of magnetic compounds only two oxides, whose O vacancies were 0.3 and 0.9 eV too high."}, "notes": ["It is in an antiferromagnetic supercell of 72 atoms that repeats every 11.0 Å.", "In the compound the chemical potential of La is at most its element's, and wherever it is lower, the vacancy costs less by as much.", "Only the neutral defect was calculated, though in a crystal with a gap a charged one may cost less.", "The remaining notes are on the crystal's structure and ground state.", "r²SCAN can choose the wrong magnetic order, or give one to a crystal that really has none.", "r²SCAN puts the magnetic metals Cr, Fe and Co too low in energy beside many of their compounds, so this crystal's energy above the hull may be too high."], "caution": "Some of these results are doubtful; see the notes after them.", "values": {"formation_energy_with_its_atom_put_in_its_element_eV": 8.39, "the_same_with_no_atom_moved_eV": 11.75, "element_as": "double hcp La (space group P6_3/mmc)", "change_of_net_moment_muB": null}, "structure": {"cell": {"a": 4.027, "c": 18.016}, "sites": [["La", "4e", 0, 0, 0.1809], ["Fe", "4c", 0, 0.5, 0], ["O", "2a", 0, 0, 0], ["O", "4d", 0, 0.5, 0.25], ["S", "4e", 0, 0, 0.408]], "relaxed_in": "r²SCAN", "starting_structure": "a calculated one from the Open Quantum Materials Database"}, "ground_state": {"method": "r²SCAN", "program": "dft", "energy_above_hull_meV_per_atom": 30, "magnetic_order": "antiferromagnetic"}, "notes_on_the_results": {"notes": ["A magnetic order or a slight distortion makes its La atoms unlike, and this is the cheapest that was calculated.", "Relaxing moves the nearest atoms: 4 O by 0.24 Å outwards on average.", "It has a net moment of 0.56 μB. This cell's electrons don't divide between the spins in whole numbers, as a lone defect's would, so its moment is unsure. The crystal's gap in r²SCAN is 0.64 eV, and the vacancy leaves 6.0 empty states in it, about 0.5 eV above the valence band, and 7.0 holes in the valence band or near it. Further empty levels lie down to about 0.1 eV under the conduction band. Electrons or holes crowd the band of so small a cell, and an estimate of that, 0.86 eV, has been taken off the energy. Even so, the vacancy's energy can lie 0.5 eV from a lone one's.", "Many real oxides, nitrides and halides trap a hole on one or two anions beside a cation's vacancy, and a functional without exact exchange tends to spread it. So such a vacancy's empty levels may lie much deeper in the gap, and nothing here shows that it is a shallow acceptor.", "A learned potential (PET-OMat) gave DFT its first guesses. It finds the crystal itself ready to distort, which may be its own error, so it didn't look for other minima, and one may be lower. Four further starting structures for DFT had a new bond between two of the vacancy's anions, or one anion moved into the empty site. Those gave no clearly lower form. Also relaxed: La from a starting structure with an anion in the empty site, 0.03 eV higher, but 0.05 eV lower without our estimates for crowded bands (its largest move is O's 0.25 Å); another La from a starting structure with an anion in the empty site, 0.04 eV higher (its largest move is O's 0.24 Å); another La from its first guess, 0.10 eV higher (its largest move is O's 0.25 Å); La from a starting structure with bonded anions, 3.50 eV higher; another La from a starting structure with bonded anions, 3.55 eV higher.", "The remaining notes are on the crystal's structure and ground state.", "Without a U, the gap in r²SCAN of a compound with moments on an open d shell can be several times too narrow."]}, "run_times": {"this_property": ["The learned potential PET-OMat, relaxations of a supercell with a vacancy (71 atoms, 2 defect positions): 53 s on 16 vCPUs (AMD EPYC).", "r²SCAN relaxation in a fixed cell, 7 runs (8 k-points, spin-polarised): from 70 s (71 atoms, 10 steps) to 3.8 min (71 atoms, 22 steps) on 16 vCPUs, summing to 19 min.", "r²SCAN single point, 14 runs (spin-polarised): from 11 s (36 atoms, 16 k-points) to 3.4 min (71 atoms, 48 k-points) on 16 vCPUs, summing to 17 min.", "Together these used 9.8 vCPU-hours.", "Its runs, timed or not, include those on the perfect crystal, but not any shared ones behind its element's energy."]}}